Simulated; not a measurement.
{"formula": "CaLa3Au2", "space_group": "Pmc2_1", "property": "relaxed structure and formation energy", "method": {"name": "r²SCAN", "program": "our DFT code", "known_error": "On alloys and other crystals with few anions or none in our tests, it missed measured formation enthalpies by 0.05 eV per atom and volumes by 1.5% on average. Its competing phases and elements may have used any of our builds. Put on one zero, their energies agreed within 0.13 meV per atom in nine of ten, but about one magnetic run in fifty ended in another state."}, "notes": ["A learned potential took the relaxation's first steps, and DFT finished it. No distortion of lower symmetry was looked for, except any that an order of spins or orbitals brings, so the crystal may be unstable against one.", "The values with spin–orbit coupling rest on a further run, with no atom moved. All the others leave it out. In our tests on six compounds, our DFT code and VASP differed by 0.01 eV per atom on average in the coupling's effect on the formation energy.", "The hull is built from a list of measured and predicted phases of these elements, in the same method. Most of those were relaxed by a learned potential and then loosely by DFT, which in a few left the potential's cell as it was.", "In our tests the cohesive energies of 22 transition metals missed by 0.4 eV per atom on average, and a compound carries its elements' errors in proportion.", "The states at the Fermi level are averaged over about 0.1 eV.", "A label such as La1 counts that element's sites, in the structure's order.", "The formation energy is relative to fcc Ca, double hcp La and fcc Au.", "Our list of phases has no other structure of this formula, so none was compared."], "structure": {"cell": {"a": 5.152, "b": 9.356, "c": 7.543}, "sites": [["Ca", "2a", 0, 0.075, 0], ["La", "2a", 0, 0.3388, 0.3565], ["La", "2b", 0.5, 0.1656, 0.66], ["La", "2b", 0.5, 0.4145, 0.0126], ["Au", "2a", 0, 0.3422, 0.7626], ["Au", "2b", 0.5, 0.1508, 0.2571]], "relaxed_in": "r²SCAN", "before_relaxation": {"source": "a calculated one from the Alexandria database", "space_group": "Pmc2_1", "cell": {"a": 5.146, "b": 9.398, "c": 7.566}, "sites": [["Ca", "2a", 0, 0.0728, 0], ["La", "2a", 0, 0.336, 0.3583], ["La", "2b", 0.5, 0.1697, 0.6641], ["La", "2b", 0.5, 0.4172, 0.0195], ["Au", "2a", 0, 0.345, 0.7668], ["Au", "2b", 0.5, 0.1477, 0.2603]]}}, "values": {"formation_energy_eV_per_atom": -0.624, "energy_above_hull_meV_per_atom": 12, "cohesive_energy_eV_per_atom": 4.08, "band_gap_eV": 0.0, "states_at_fermi_level_per_eV_per_atom": 1.07, "unenhanced_sommerfeld_coefficient_mJ_per_K2_per_mol_of_atoms": 2.53, "density_g_per_cm3": 7.77, "volume_Å3_per_atom": 30.3, "magnetic_order": "none", "formation_energy_with_spin_orbit_eV_per_atom": -0.651, "band_gap_with_spin_orbit_eV": 0.0, "states_at_fermi_level_with_spin_orbit_per_eV_per_atom": 0.97, "dimensions_of_bonding": 3, "is_polar": true, "nearest_neighbours_Å": {"La–Au": 3.04, "Ca–Au": 3.08}, "neighbours": {"Ca": "5 Au (1 at 3.08, 2 at 3.30 and 2 at 3.80 Å) and 5 La (2 at 3.63, 1 at 3.65 and 2 at 3.73 Å)", "La1": "4 Au (1 at 3.06, 1 at 3.07 and 2 at 3.21 Å), 1 Ca at 3.65 Å and 6 La (2 at 3.65, 2 at 3.72 and 2 at 3.81 Å)", "La2": "4 Au (1 at 3.04, 1 at 3.05 and 2 at 3.16 Å), 3 La (1 at 3.53 and 2 at 3.81 Å) and 4 Ca (2 at 3.63 and 2 at 3.73 Å)", "La3": "5 Au (1 at 3.08, 2 at 3.26 and 2 at 3.92 Å) and 5 La (1 at 3.53, 2 at 3.65 and 2 at 3.72 Å)", "Au1": "8 La (6 at 3.06 to 3.26 and 2 at 3.92 Å) and 1 Ca at 3.08 Å", "Au2": "5 La at 3.04 to 3.21 Å and 4 Ca (2 at 3.30 and 2 at 3.80 Å)"}, "lowest_mixture_of_other_formulas": [{"formula": "La2Au", "space_group": "Pnma", "share_of_atoms": 0.7, "formation_energy_eV_per_atom": -0.632, "structure_is_from": "the Materials Project"}, {"formula": "Ca5Au2", "space_group": "C2/c", "share_of_atoms": 0.233, "formation_energy_eV_per_atom": -0.573, "structure_is_from": "the Materials Project"}, {"formula": "LaAu", "space_group": "Cmcm", "share_of_atoms": 0.067, "formation_energy_eV_per_atom": -0.9, "structure_is_from": "the Materials Project"}], "energy_above_that_mixture_meV_per_atom": 12}, "notes_on_the_results": {"notes": ["The relaxed crystal is itself among the listed phases, one from Alexandria.", "No lower state came from starting with parallel or opposed spins."]}, "run_times": {"relaxation_and_ground_state": ["The learned potential PET-MAD, first guess at the structure, which DFT may not use (12 atoms): 11 s on 4 vCPUs (AMD EPYC).", "Our DFT code, r²SCAN single point, 11 runs (12 atoms): from 26 s (90 k-points, light settings) to 77 s (45 k-points, spin-polarised) on 4 vCPUs (AMD EPYC), summing to 10 min.", "Our DFT code, r²SCAN single point, 9 runs (12 atoms): from 17 s (240 k-points) to 25 s (90 k-points, spin-polarised, light settings) on 16 vCPUs, summing to 3.2 min.", "Our DFT code, r²SCAN relaxation (12 atoms, 108 k-points, 5 steps): 24 s on 16 vCPUs (AMD EPYC).", "Our DFT code, r²SCAN single point with band energies (12 atoms, 120 k-points, bands at 135 k-points): 28 s on 16 vCPUs (AMD EPYC).", "Our DFT code, r²SCAN single point with density of states (12 atoms, 64 k-points, 512-point k-mesh for the density of states): 30 s on 16 vCPUs (AMD EPYC).", "Our DFT code, r²SCAN+SOC single point with density of states (12 atoms, 64 k-points, 512-point k-mesh for the density of states): 2.2 min on 16 vCPUs (AMD EPYC).", "Together these used 2.5 vCPU-hours."]}}